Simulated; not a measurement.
{"formula": "CsRbSiTeS2", "space_group": "C2/m", "property": "band gap", "method": {"name": "HSE06, without phonons or spin–orbit coupling, but for the values that name the coupling", "program": "dft", "known_error": "In our tests on 150 semiconductors to which it gave 1 to 4 eV, HSE06 missed the measured gap by 0.3 eV on average, and was up to about 1 eV too narrow in ionic ones."}, "notes": ["HSE06's band edges were sought on its k-mesh, at points where the ground state's bands lie at or near their edges, and where its own levels pointed to a narrower gap. So a place that symmetry doesn't fix is usually taken from those bands, and is only rough.", "The change that spin–orbit coupling makes to the gap is from HSE06 made self-consistent with it.", "In our tests on 16 gaps under 4 eV, HSE06 with the coupling was 0.2 eV narrower than measured on average, and it can be 1 eV narrower in an ionic crystal.", "Coordinates of k are in the reciprocal axes of the conventional cell."], "structure": {"cell": {"a": 13.951, "b": 7.194, "c": 10.265, "beta": 126.88}, "sites": [["Cs", "4i", 0.2299, 0, 0.8469], ["Rb", "4i", 0.4306, 0, 0.6376], ["Si", "4i", 0.1142, 0, 0.1718], ["Te", "4i", 0.1059, 0, 0.4044], ["S", "4g", 0, 0.2249, 0], ["S", "4i", 0.284, 0, 0.2287]], "relaxed_in": "r²SCAN+rVV10", "starting_structure": "a calculated one from the Open Quantum Materials Database"}, "values": {"band_gap_eV": 2.93, "gap_type": "indirect", "valence_top_at": "zone-boundary point k = (1, 0, 0)", "conduction_bottom_at": "zone-boundary point k = (1, 0, −0.5)", "least_direct_gap_eV": 3.11, "least_direct_gap_at": "near k = (0.65, 0, 0.03)", "band_gap_with_spin_orbit_eV": 2.86, "least_direct_gap_with_spin_orbit_eV": 3.01}, "ground_state": {"method": "r²SCAN+rVV10", "program": "dft", "energy_above_hull_meV_per_atom": 7, "band_gap_eV": 2.37, "band_gap_with_spin_orbit_eV": 2.31, "magnetic_order": "none"}, "run_times": {"this_property": ["HSE06 single point with band energies, 2 runs (12 atoms): 11 s (12 k-points, bands at 2 k-points) and 34 s (30 k-points, bands at 6 k-points) on 16 vCPUs (Intel Xeon).", "HSE06+SOC single point with band energies (12 atoms, 12 k-points, bands at 2 k-points): 88 s on 16 vCPUs (Intel Xeon).", "Together these used 35 vCPU-minutes."]}}